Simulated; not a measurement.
{"formula": "Si3As4", "space_group": "P-43m", "property": "dielectric response", "method": {"name": "r²SCAN perturbation theory, at 0 K", "program": "dft", "known_error": "In our tests against measurements, in r²SCAN, electronic permittivities of main-group and closed-shell compounds were typically 4% too high (65 crystals), and static ones under 20 were 4% off (85, mostly measured at room temperature)."}, "notes": ["In our tests on crystals that have gaps under 1.5 eV and no Pb or Bi, the electronic permittivity was up to 40% off.", "The indices and the reflectance, at normal incidence, hold well below the gap and above the vibrations, and the polarisability is by Clausius and Mossotti's relation.", "Tensors have x along a and y in the plane of a and b, and a Born tensor is that of the atom at its site's listed position, with a row for each direction of the field.", "The listed frequencies are harmonic, at Γ and transverse, with each degenerate set given once. Stability away from Γ wasn't calculated.", "The static permittivity is for a cell that keeps its shape, so it leaves out any part from a piezoelectric strain."], "caution": "Some of these results are doubtful; see the notes after them.", "values": {"static_permittivity": 14.5, "electronic_permittivity": 13.4, "ionic_permittivity": 1.07, "refractive_index": 3.66, "principal_refractive_indices": [3.66, 3.66, 3.66], "birefringence": 0.0, "reflectance_below_the_gap": 0.326, "electronic_polarisability_Å3_per_formula_unit": 29.1, "static_permittivity_tensor": [[14.5, 0, 0], [0, 14.5, 0], [0, 0, 14.5]], "electronic_permittivity_tensor": [[13.4, 0, 0], [0, 13.4, 0], [0, 0, 13.4]], "born_charges_e": [{"site": "Si", "mean": 1.66, "tensor": [[2.15, 0, 0], [0, 1.41, 0], [0, 0, 1.41]]}, {"site": "As", "mean": -1.24, "tensor": [[-1.24, 0.3, 0.3], [0.3, -1.24, 0.3], [0.3, 0.3, -1.24]]}], "infrared_active_frequencies_cm-1": [132, 329, 432], "permittivity_that_each_adds": [0.08, 0.73, 0.26], "other_optical_frequencies_cm-1": [104, 200, 223, 354], "highest_polar_longitudinal_frequency_cm-1": 436}, "structure": {"cell": {"a": 5.328}, "sites": [["Si", "3c", 0, 0.5, 0.5], ["As", "4e", 0.224, 0.224, 0.224]], "relaxed_in": "r²SCAN", "starting_structure": "a calculated one from the Materials Project"}, "ground_state": {"method": "r²SCAN", "program": "dft", "energy_above_hull_meV_per_atom": 68, "magnetic_order": "none"}, "notes_on_the_results": {"notes": ["The k-mesh may be coarse for the vibrations. It wasn't refined further, since a small error in their forces would change the static permittivity by under 4%.", "The least direct gap is only 0.78 eV in r²SCAN, whose gaps are usually too narrow, so the electronic permittivity and the figures that grow with it may be too large. In our tests r²SCAN's ε∞ was 7% above measurement in GaAs, but 29% in Cu₂O, whose band edge has d states.", "Of the 1.07 that the ions add to the mean permittivity, 0.73 comes from the vibration at 329 cm⁻¹ (kinetic energy 81% Si and 19% As) and 0.26 from that at 432 cm⁻¹ (87% Si and 13% As). The polar vibrations' mean frequency, weighted by what each adds and taken over inverse squares, is 293 cm⁻¹.", "The lowest optical vibration's kinetic energy is 79% As and 21% Si, and the highest one's 87% Si and 13% As.", "The remaining notes are on the crystal's structure and ground state.", "At its size, the gap in r²SCAN is typically 20 to 40% too narrow, by our tests, and can be under half the real one."]}, "run_times": {"this_property": ["r²SCAN DFPT Γ-point phonons, permittivity and Born charges with their ground state (7 atoms, 256 k-points, 2,048-point k-mesh for the density and further k-points of its own for the field's response): 41 s on 16 vCPUs (Intel Xeon)."]}}